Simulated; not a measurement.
{"formula": "CuZnGa", "space_group": "F-43m", "property": "Bader charges", "method": {"name": "r²SCAN, with Bader's analysis of the density", "program": "our DFT code", "known_error": "In our tests on over 100 crystals, our DFT code's and VASP's mean charges of an element differed by 0.01 e in the median, and by about 0.3 e at most, in perchlorates, where our DFT code's match a calculation with all the electrons."}, "notes": ["A Bader charge is not an oxidation state: in a salt it's usually smaller, and in an alloy it also counts how the atoms share the space.", "Our own script averages the atoms' charges, and gives any maximum of the density on a bond between two like atoms of a non-metal or metalloid to those atoms.", "Electrons between the atoms, as in an electride, count as an atom's unless the density has a maximum there."], "structure": {"cell": {"a": 5.708}, "sites": [["Cu", "4a", 0, 0, 0], ["Zn", "4c", 0.25, 0.25, 0.25], ["Ga", "4d", 0.75, 0.75, 0.75]], "relaxed_in": "r²SCAN", "starting_structure": "a calculated one from the Alexandria database"}, "values": {"mean_charges_e": {"Cu": -0.45, "Zn": 0.24, "Ga": 0.21}, "mean_basin_volumes_Å3": {"Cu": 14.9, "Zn": 14.8, "Ga": 16.8}}, "ground_state": {"method": "r²SCAN", "program": "our DFT code", "energy_above_hull_meV_per_atom": 77, "magnetic_order": "none"}, "run_times": {"this_property": ["Our DFT code, r²SCAN single point with Bader charges (3 atoms, 17×17×17 k-mesh): 7 s on 4 vCPUs (AMD EPYC)."]}}